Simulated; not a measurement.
{"material": "amorphous Al₆₂Y₂₁Hf₁₇ oxide", "nominal_atomic_percent": {"Al": 23.98, "Hf": 6.58, "O": 61.32, "Y": 8.12}, "how_its_cells_were_made": "The learned potential PET-MAD-S 1.6 cooled 6 melts of about 100 atoms (starting temperature 3200 to 4000 K) at 70 to 87 K/ps, with its pressure corrected to DFT's, to 45% of their starting temperature, and then to 300 K in a few ps. VASP, in r²SCAN+rVV10 without spin, then relaxed each glass's atoms and volume at 0 K. Springs kept the hot anions from pairing. So fast a quench leaves more disorder than a real glass has, and the composition may really crystallise or unmix.", "cell": "Number 2 of 6. One cell's values scatter about the glass's.", "atoms_in_the_cell": {"Al": 24, "Hf": 6, "O": 60, "Y": 8}, "structure": {"method": "A learned potential's quench, last relaxed in r²SCAN+rVV10 by our DFT code.", "cubic_cell_side_angstrom": 10.386, "positions_angstrom": {"Al": [[1.11, 3.02, 10.23], [2.95, 2.5, 1.93], [3.4, 6.26, 9.56], [3.78, 8.37, 0.88], [1.93, 8.9, 6.07], [9.42, 3.34, 6.81], [1.68, 5.6, 1.7], [8.65, 4.49, 4.54], [9.29, 0.97, 8.9], [6.91, 1.41, 0.35], [7.53, 8.62, 7.95], [1.18, 5.17, 8.2], [0.09, 8.79, 8.14], [4.84, 9.13, 3.18], [3.32, 4.33, 6.75], [0.77, 7.69, 10.35], [8.56, 10.21, 1.7], [6.73, 8.21, 0.5], [7.61, 6.87, 5.96], [2.19, 0.32, 9.61], [8.85, 3.69, 1.6], [1.39, 1.48, 7.23], [4.69, 3.95, 4.29], [6.37, 9.82, 5.37]], "Hf": [[1.31, 9.8, 2.99], [0.79, 6.41, 5.23], [5.97, 5.93, 8.36], [4.07, 2.83, 9.55], [4.7, 9.55, 8.49], [4.37, 7.12, 6.01]], "O": [[3.95, 5.96, 7.74], [3.45, 8.85, 6.99], [3.22, 9.11, 2.48], [2.44, 1.81, 0.21], [4.54, 4.9, 9.92], [3.3, 3.08, 3.6], [7.92, 3.63, 5.85], [3.08, 0.96, 8.14], [1.66, 1.39, 2.63], [0.18, 8.36, 4.23], [6.07, 4.28, 3.3], [6.89, 0.48, 1.87], [10.23, 4.46, 5.37], [9.96, 4.57, 8.03], [5.39, 2.62, 5.22], [9.7, 7.69, 9.34], [8.16, 8.51, 1.49], [5.76, 1.61, 9.39], [9.88, 3.48, 0.25], [6.78, 6.59, 10.2], [0.64, 8.61, 1.51], [2.11, 3.83, 8.95], [5.77, 8.05, 7.51], [7.72, 8.68, 5.96], [4.38, 7.72, 9.63], [7.05, 4.36, 8.75], [4.54, 3.41, 7.66], [7.31, 2.92, 1.17], [2.93, 6.71, 1.02], [5.42, 8.31, 1.68], [6.15, 5.95, 6.19], [8.63, 0.73, 0.11], [9.62, 0.14, 3.06], [2.41, 2.68, 6.21], [6.68, 9.29, 9.45], [0.63, 1.5, 8.94], [8.26, 5.35, 1.6], [2.55, 7.45, 5.12], [8.57, 2.18, 7.94], [1.7, 6.53, 9.16], [3.65, 9.91, 10.28], [1.03, 5.69, 3.34], [5.62, 0.23, 6.84], [0.01, 1.95, 6.07], [5.24, 0.25, 4.02], [5.43, 8.29, 4.65], [4.57, 2.84, 1.17], [1.91, 3.91, 1.35], [3.92, 5.14, 5.26], [0.25, 6.17, 0.85], [1.81, 5.27, 6.61], [9.06, 3.28, 3.29], [2.16, 10.23, 4.84], [0.92, 10.12, 6.99], [7.96, 6.85, 7.74], [7.6, 0.72, 5.08], [0.49, 7.76, 6.75], [8.96, 9.81, 7.96], [8.61, 6.28, 4.6], [1.26, 9.23, 9.44]], "Y": [[6.54, 2.54, 7.23], [1.1, 2.97, 4.27], [6.05, 4.74, 1.2], [6.8, 2.01, 3.52], [9.49, 10.17, 5.4], [8.85, 5.64, 9.64], [9.5, 7.14, 2.52], [3.89, 1.09, 5.63]]}}, "density": {"method": "The volume that VASP's r²SCAN+rVV10 gave after the learned potential's quench.", "known_error": "It was 4% from the measured density (root mean square) in 45 oxide glasses and dense films.", "g_per_cm3": 5.02}, "thermal_conductivity": {"method": "Calculated by the harmonic theory of Allen and Feldman, in r²SCAN+rVV10 without spin, by our plane-wave PAW DFT code. That relaxed the cell's atoms again at its volume, to 0.003 eV/Å, and found its force constants by perturbation theory, at 500 eV and Γ. They were interpolated to 4×4×4 wavevectors, with the long-ranged forces of the Born charges. A mode's diffusivity sums its couplings to the others by the heat flux, and we gave that sum's delta function a Gaussian's standard deviation of 1.4 meV, which is four spacings of the lower half of the modes. The modes have Bose–Einstein statistics, and the structure is frozen at every temperature. Anharmonicity, the long free paths of sound waves, any electrons' heat and a film's interfaces are left out.", "known_error": "It usually reads low, and it failed its check on films. For about 55 bulk oxide glasses at room temperature, it gave a median 0.8 of the measured value, and 0.65 to 1.1 for eight in ten. About a quarter of those were measured as diffusivities, which we multiplied by our own heat capacities. For 19 oxide and nitride films the median was 0.8 too, but that range was 0.5 to 1.6, and it predicted the changes between one laboratory's films no better than assuming none. In–Zn and In–Ga–Zn oxides read 0.45 to 0.75, and no oxide of Hf or Zr could be checked. Other temperatures are nearly unchecked, and the cold values can be much lower still, as Si₃N₄'s was at 100 K.", "at_300_k_w_per_m_k": 1.03, "along_x_y_and_z_at_300_k_w_per_m_k": [1.02, 1.01, 1.07], "by_temperature_w_per_m_k": {"100 K": 0.423, "150 K": 0.643, "200 K": 0.814, "250 K": 0.941, "300 K": 1.03, "400 K": 1.16, "500 K": 1.22, "600 K": 1.27}}, "dielectric_response": {"method": "Perturbation theory in r²SCAN+rVV10 by our DFT code, on a shifted 2×2×2 mesh, with the ions' part from the harmonic modes at Γ. One soft mode can dominate that part in a cell.", "known_error": "These weren't themselves checked against measurements. In 356 oxide cells both constants were a median 2% above those of a method in VASP, whose static constant erred by about 25% against measured oxides. That one was 1.6 to 1.8 times too high for five of nine films with much La or Zr, and only 0.4 to 0.6 of the four highest measured constants, those of Nb₂O₅, SrTa₂O₆, LaLuO₃ and a bismuth borate.", "electronic_dielectric_constant": 3.42, "static_dielectric_constant": 13.9, "mean_born_charges_e": {"Al": 2.83, "Hf": 4.59, "O": -2.09, "Y": 3.7}}, "run_times": ["r²SCAN+rVV10 relaxation, perturbation theory with a field and Allen–Feldman sums in our DFT code (98 atoms): 407 s on 16 vCPUs (AMD EPYC)."]}